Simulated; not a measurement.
{"material": "amorphous Si₅₀Al₃₆Ti₁₄ oxide", "nominal_atomic_percent": {"Al": 12.77, "O": 64.54, "Si": 17.73, "Ti": 4.96}, "how_its_cells_were_made": "The learned potential PET-MAD-S 1.6 cooled 6 melts of about 100 atoms (starting temperature 3900 to 4400 K) at 86 to 97 K/ps, with its pressure corrected to DFT's, to 45% of their starting temperature, and then to 300 K in a few ps. VASP, in r²SCAN+rVV10 without spin, then relaxed each glass's atoms and volume at 0 K. Springs kept the hot anions from pairing. So fast a quench leaves more disorder than a real glass has, and the composition may really crystallise or unmix.", "cell": "Number 5 of 6. One cell's values scatter about the glass's.", "atoms_in_the_cell": {"Al": 14, "O": 67, "Si": 18, "Ti": 5}, "structure": {"method": "A learned potential's quench, last relaxed in r²SCAN+rVV10 by our DFT code.", "cubic_cell_side_angstrom": 11.033, "positions_angstrom": {"Al": [[9.32, 10.02, 7.83], [1.71, 7.26, 0.12], [8.82, 8.21, 2.67], [6.66, 7.22, 0.37], [9.5, 8.18, 10.48], [9.35, 10.63, 4.7], [10.33, 10.22, 1.75], [7.67, 7.54, 5.92], [5.27, 8.13, 6.78], [7.66, 7.36, 8.59], [0.99, 8.72, 8.81], [4.41, 10.43, 4.51], [11.02, 0.88, 8.9], [3.15, 4.89, 10.44]], "O": [[10.85, 5.59, 6.01], [4.55, 7.11, 2.78], [3.64, 1.91, 9.19], [1.09, 3.39, 9.08], [5.98, 5.64, 1.1], [8.86, 8.73, 8.92], [5.79, 9.51, 3.85], [9.84, 9.62, 6.1], [7.74, 0.14, 4.64], [7.9, 2.67, 8.83], [4.93, 4.88, 6.61], [9.53, 0.88, 9.81], [10.56, 4.41, 0.04], [3.17, 3.03, 6.97], [10.3, 3.27, 2.45], [3.45, 6.23, 0.53], [1.24, 1.39, 3.1], [4.58, 1.69, 1.52], [6.8, 5.73, 3.55], [0.77, 7.77, 4.48], [10.87, 1.47, 7.22], [4.36, 9.68, 8.6], [4.26, 4.87, 9.17], [1.4, 7.21, 1.82], [2.65, 3.35, 0.04], [4.44, 10.24, 0.12], [1.57, 5.72, 10.1], [6.54, 3.33, 2.57], [6.86, 0.96, 10.48], [5.33, 0.89, 4.1], [0.99, 10.03, 2.03], [4.22, 3.27, 4.63], [9.99, 6.94, 2.69], [5.4, 7.96, 10.45], [8.17, 0.26, 7.47], [4.07, 4.4, 2.31], [8.57, 2.73, 0.38], [4.26, 7.13, 7.73], [2.63, 8.46, 10.08], [9.37, 9.03, 0.93], [8.78, 6.75, 7.09], [0.23, 7.67, 7.48], [5.62, 1.85, 7.28], [7.18, 7.89, 1.93], [0.83, 5.34, 3.6], [1.02, 10.38, 4.79], [5.94, 7.22, 5.43], [10.41, 5.41, 8.64], [8.04, 7.99, 4.32], [10.98, 10.17, 8.54], [8.08, 7.04, 10.39], [2.41, 5.03, 5.61], [3.32, 0.55, 6.98], [4.3, 9.48, 6.04], [6.53, 6.03, 8.4], [6.93, 8.47, 7.29], [6.81, 0.02, 2.0], [9.64, 9.68, 3.3], [9.96, 0.85, 1.88], [10.14, 1.28, 4.52], [2.03, 9.26, 7.32], [0.21, 7.94, 10.26], [1.33, 1.04, 9.98], [8.47, 4.94, 1.6], [8.79, 2.75, 6.18], [0.38, 3.26, 5.28], [3.15, 10.5, 3.42]], "Si": [[5.01, 5.71, 8.04], [4.38, 5.87, 1.78], [9.51, 3.79, 1.11], [1.62, 10.82, 3.26], [3.72, 4.1, 5.9], [3.43, 10.04, 7.34], [10.7, 1.77, 2.94], [4.21, 9.02, 10.12], [8.24, 1.77, 10.16], [6.58, 10.97, 3.58], [0.89, 4.79, 5.11], [10.35, 6.33, 7.32], [0.49, 6.84, 3.07], [4.05, 1.88, 7.64], [0.35, 4.69, 9.72], [10.32, 2.25, 5.94], [7.02, 4.84, 2.25], [2.21, 2.37, 9.89]], "Ti": [[5.61, 0.5, 0.68], [4.83, 2.83, 2.96], [0.62, 8.95, 5.79], [7.51, 1.89, 7.26], [6.18, 7.5, 3.6]]}}, "density": {"method": "The volume that VASP's r²SCAN+rVV10 gave after the learned potential's quench.", "known_error": "It was 4% from the measured density (root mean square) in 45 oxide glasses and dense films.", "g_per_cm3": 2.71}, "thermal_conductivity": {"method": "Calculated by the harmonic theory of Allen and Feldman, in r²SCAN+rVV10 without spin, by our plane-wave PAW DFT code. That relaxed the cell's atoms again at its volume, to 0.003 eV/Å, and found its force constants by perturbation theory, at 500 eV and Γ. They were interpolated to 4×4×4 wavevectors, with the long-ranged forces of the Born charges. A mode's diffusivity sums its couplings to the others by the heat flux, and we gave that sum's delta function a Gaussian's standard deviation of 1.4 meV, which is four spacings of the lower half of the modes. The modes have Bose–Einstein statistics, and the structure is frozen at every temperature. Anharmonicity, the long free paths of sound waves, any electrons' heat and a film's interfaces are left out.", "known_error": "It usually reads low, and it failed its check on films. For about 55 bulk oxide glasses at room temperature, it gave a median 0.8 of the measured value, and 0.65 to 1.1 for eight in ten. About a quarter of those were measured as diffusivities, which we multiplied by our own heat capacities. For 19 oxide and nitride films the median was 0.8 too, but that range was 0.5 to 1.6, and it predicted the changes between one laboratory's films no better than assuming none. In–Zn and In–Ga–Zn oxides read 0.45 to 0.75, and no oxide of Hf or Zr could be checked. Other temperatures are nearly unchecked, and the cold values can be much lower still, as Si₃N₄'s was at 100 K.", "at_300_k_w_per_m_k": 0.968, "along_x_y_and_z_at_300_k_w_per_m_k": [1.02, 0.856, 1.03], "by_temperature_w_per_m_k": {"100 K": 0.453, "150 K": 0.648, "200 K": 0.789, "250 K": 0.891, "300 K": 0.968, "400 K": 1.07, "500 K": 1.13, "600 K": 1.18}}, "dielectric_response": {"method": "Perturbation theory in r²SCAN+rVV10 by our DFT code, on a shifted 2×2×2 mesh, with the ions' part from the harmonic modes at Γ. One soft mode can dominate that part in a cell.", "known_error": "These weren't themselves checked against measurements. In 356 oxide cells both constants were a median 2% above those of a method in VASP, whose static constant erred by about 25% against measured oxides. That one was 1.6 to 1.8 times too high for five of nine films with much La or Zr, and only 0.4 to 0.6 of the four highest measured constants, those of Nb₂O₅, SrTa₂O₆, LaLuO₃ and a bismuth borate.", "electronic_dielectric_constant": 2.69, "static_dielectric_constant": 6.41, "mean_born_charges_e": {"Al": 2.74, "O": -1.78, "Si": 3.37, "Ti": 4.06}}, "run_times": ["r²SCAN+rVV10 relaxation, perturbation theory with a field and Allen–Feldman sums in our DFT code (104 atoms): 483 s on 16 vCPUs (AMD EPYC)."]}